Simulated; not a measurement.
{"formula": "C4H32N2O20P4Zn", "space_group": "P-1", "property": "orbital make-up of the electronic states", "method": {"name": "r²SCAN+rVV10, with Löwdin's projections of the states", "program": "our DFT code", "known_error": "In our tests on 61 crystals, our DFT code and VASP agreed within 0.05 eV on a centre and 1 point on a share nine times in ten, but another choice of orbitals often changes a share by 10 to 60% of itself, and typically moves a centre by 0.1 eV, or by 0.3 for an early metal's d and 0.7 for a metal's p."}, "notes": ["Our DFT code projects the states on free atoms' orbitals, made orthogonal by Löwdin's method, and our own script averages over energy, so counts and shares are approximate.", "A shell's centre is the mean energy of the middle 80% of its filled states, over all its element's atoms, and its marks are the means around their 10% and 90% points. Its count includes its share of the bonds, so a formally empty shell has one too.", "What a shell has below the lowest energy that is counted, as in the 2s bands of N, O and F, is left out, so its count can be short.", "In our tests against measurement (in arXiv:1505.05245 and arXiv:2007.11150), r²SCAN put the d states of Zn and Cd 1.6 to 3.2 eV too high.", "Energies are from the valence-band top, and states are counted down to −12 eV, or −17 for Zn 3d. A shell may have gaps between its marks, so its centre is a mean and needn't be a level. Weight in a distant band can pull a mark far out, and the centre too.", "The shares of the highest filled and the lowest empty state are means over any states that are degenerate with them. Those within 0.3 eV can differ, since a flatter band nearby can outweigh that state.", "The remaining notes are on the crystal's structure and ground state.", "In a crystal of molecules, the gap in r²SCAN+rVV10 was typically 35 to 45% narrower than by G₀W₀ in our tests."], "caution": "Some of these results are doubtful; see the notes after them.", "values": {"filled_shells": {"N 2p": {"electrons_per_atom": 3.9, "centre_eV": -6.68, "lower_mark_eV": -8.7, "upper_mark_eV": -2.9}, "H 1s": {"electrons_per_atom": 0.4, "centre_eV": -6.11, "lower_mark_eV": -8.8, "upper_mark_eV": -3.0}, "Zn 3d": {"electrons_per_atom": 10.0, "centre_eV": -3.16, "lower_mark_eV": -4.7, "upper_mark_eV": -1.0}, "C 2p": {"electrons_per_atom": 3.2, "centre_eV": -4.16, "lower_mark_eV": -8.3, "upper_mark_eV": -1.0}, "P 3p": {"electrons_per_atom": 1.3, "centre_eV": -5.13, "lower_mark_eV": -8.8, "upper_mark_eV": -2.3}, "O 2p": {"electrons_per_atom": 5.0, "centre_eV": -3.08, "lower_mark_eV": -7.3, "upper_mark_eV": -0.8}}, "shares_within_0.3_eV_of_the_valence_band_top_percent": {"O 2p": 66, "Zn 3d": 22, "C 2p": 6, "H 1s": 1, "P 3p": 1, "the rest": 3}, "shares_within_0.3_eV_of_the_conduction_band_bottom_percent": {"H 1s": 45, "O 2p": 3, "C 2p": 3, "P 3p": 2, "the rest": 47}, "shares_of_the_highest_filled_state_percent": {"O 2p": 66, "Zn 3d": 21, "C 2p": 7, "H 1s": 1, "N 2p": 1, "the rest": 3}, "shares_of_the_lowest_empty_state_percent": {"H 1s": 46, "C 2p": 3, "O 2p": 2, "P 3p": 1, "the rest": 47}}, "structure": {"cell": {"a": 5.6, "b": 9.28, "c": 10.592, "alpha": 96.63, "beta": 90.81, "gamma": 101.69}, "sites": [["N", "2i", 0.3929, 0.2887, 0.7226], ["H", "2i", 0.1299, 0.5923, 0.7687], ["H", "2i", 0.1876, 0.4528, 0.4528], ["H", "2i", 0.1686, 0.0162, 0.3484], ["H", "2i", 0.2003, 0.9145, 0.7906], ["H", "2i", 0.2088, 0.4777, 0.0352], ["H", "2i", 0.2327, 0.1904, 0.3842], ["H", "2i", 0.2183, 0.9449, 0.5703], ["H", "2i", 0.3023, 0.131, 0.1767], ["H", "2i", 0.3164, 0.2327, 0.0655], ["H", "2i", 0.3434, 0.8718, 0.9031], ["H", "2i", 0.3386, 0.1736, 0.6999], ["H", "2i", 0.372, 0.5691, 0.6677], ["H", "2i", 0.407, 0.5656, 0.8342], ["H", "2i", 0.4586, 0.9461, 0.6479], ["H", "2i", 0.5088, 0.3284, 0.6529], ["H", "2i", 0.5063, 0.3111, 0.8039], ["Zn", "1a", 0, 0, 0], ["C", "2i", 0.1819, 0.366, 0.736], ["C", "2i", 0.2788, 0.5336, 0.7523], ["P", "2i", 0.0086, 0.6924, 0.4117], ["P", "2i", 0.0218, 0.3072, 0.8786], ["O", "2i", 0.0139, 0.8582, 0.1328], ["O", "2i", 0.0874, 0.8575, 0.4269], ["O", "2i", 0.1805, 0.3501, 0.4817], ["O", "2i", 0.1785, 0.8756, 0.8735], ["O", "2i", 0.2003, 0.6247, 0.106], ["O", "2i", 0.2041, 0.6017, 0.4118], ["O", "2i", 0.2199, 0.3755, 0.9896], ["O", "2i", 0.2717, 0.1086, 0.3273], ["O", "2i", 0.3063, 0.9837, 0.6524], ["O", "2i", 0.3356, 0.1351, 0.0849]], "relaxed_in": "r²SCAN+rVV10", "starting_structure": "a measured one from the Crystallography Open Database"}, "ground_state": {"method": "r²SCAN+rVV10", "program": "our DFT code", "energy_above_hull_meV_per_atom": 66, "magnetic_order": "none"}, "notes_on_the_results": {"notes": ["The rest of the states lies in shells that aren't named, such as most elements' outer s, or in no orbital, as between the atoms. At the conduction-band bottom it is so large that the named shells are a poor description. Most metals' empty p shells aren't projected on, so their neighbours' counts and shares take in part of that weight."]}, "run_times": {"this_property": ["Our DFT code, r²SCAN+rVV10 single point with density of states (63 atoms, 45 k-points, 360-point k-mesh for the density of states): 3.3 min on 16 vCPUs (Intel Xeon)."]}}